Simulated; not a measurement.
{"formula": "La2CuN2", "space_group": "I4/mmm", "property": "orbital make-up of the electronic states", "method": {"name": "r²SCAN, with Löwdin's projections of the states", "program": "our DFT code", "known_error": "In our tests on 61 crystals, our DFT code and VASP agreed within 0.05 eV on a centre and 1 point on a share nine times in ten, but another choice of orbitals often changes a share by 10 to 60% of itself, and typically moves a centre by 0.1 eV, or by 0.3 for an early metal's d and 0.7 for a metal's p."}, "notes": ["Our DFT code projects the states on free atoms' orbitals, made orthogonal by Löwdin's method, and our own script averages over energy, so counts and shares are approximate.", "A shell's centre is the mean energy of the middle 80% of its filled states, over all its element's atoms, and its marks are the means around their 10% and 90% points. Its count includes its share of the bonds, so a formally empty shell has one too.", "What a shell has below the lowest energy that is counted, as in the 2s bands of N, O and F, is left out, so its count can be short.", "Energies are from the Fermi level, and states are counted down to −12 eV. A shell may have gaps between its marks, so its centre is a mean and needn't be a level. Weight in a distant band can pull a mark far out, and the centre too.", "Densities of states are of both spins, and are converged to about 5%, except beside narrow peaks and in dips. Those at the Fermi level are averaged over about 0.1 eV, so beside a steep edge they take in its tail.", "The rest of the states lies in shells that aren't named, such as most elements' outer s, or in no orbital, as between the atoms. Most metals' empty p shells aren't projected on, so their neighbours' counts and shares take in part of that weight.", "The d shell of La is wide enough to take in part of the neighbours' states, so its weight in the filled states and at the Fermi level can be too high.", "The f shell of La is empty in the free atom, so its count is mixed in from other states, and its weight in the filled states and at the Fermi level depends much on the projection."], "structure": {"cell": {"a": 3.787, "c": 12.125}, "sites": [["La", "4e", 0, 0, 0.3513], ["Cu", "2a", 0, 0, 0], ["N", "4e", 0, 0, 0.155]], "relaxed_in": "r²SCAN", "starting_structure": "a calculated one from the Alexandria database"}, "values": {"filled_shells": {"La 5d": {"electrons_per_atom": 1.7, "centre_eV": -2.91, "lower_mark_eV": -5.0, "upper_mark_eV": -0.5}, "La 4f": {"electrons_per_atom": 0.2, "centre_eV": -2.52, "lower_mark_eV": -4.7, "upper_mark_eV": -0.4}, "Cu 3d": {"electrons_per_atom": 9.4, "centre_eV": -3.97, "lower_mark_eV": -5.0, "upper_mark_eV": -2.5}, "N 2p": {"electrons_per_atom": 4.0, "centre_eV": -3.36, "lower_mark_eV": -5.2, "upper_mark_eV": -2.0}}, "states_at_the_fermi_level_per_eV_per_atom": 0.3, "mean_states_per_eV_per_atom_in_ranges_from_the_fermi_level": {"−1.5 to 0 eV": 0.14, "−0.3 to 0 eV": 0.26, "0 to 0.3 eV": 0.45, "0 to 1.5 eV": 0.38}, "shares_at_the_fermi_level_percent": {"La 5d": 61, "La 4f": 11, "N 2p": 9, "Cu 3d": 4, "the rest": 16}, "states_at_the_fermi_level_per_eV_per_atom_of_its_element": {"La 5d": 0.46, "La 4f": 0.081, "Cu 3d": 0.061, "N 2p": 0.067}}, "ground_state": {"method": "r²SCAN", "program": "our DFT code", "energy_above_hull_meV_per_atom": 57, "magnetic_order": "none"}, "notes_on_the_results": {"notes": ["Within 1.5 eV of the Fermi level the density of states, per eV and atom and averaged over about 0.1 eV, is highest (0.53) at +0.25 eV. Within 1.5 eV of the Fermi level it is lowest (0.033) at −1.35 eV."]}, "run_times": {"this_property": ["Our DFT code, r²SCAN single point with density of states (5 atoms, 10×10×10 k-mesh, 18×18×18 k-mesh for the density of states): 8 s on 16 vCPUs (AMD EPYC)."]}}